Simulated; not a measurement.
{"formula": "Ti4GaAl5", "space_group": "P4/m", "property": "plasma frequency and Fermi velocity", "method": {"name": "r²SCAN", "program": "The DFT code and BoltzTraP2 26.3.1", "known_error": "In our tests on 28 metals, its plasma frequencies missed the measured ones by 13% in the median and were mostly too high, most of all in the magnets Fe and FeSn, at 1.7 and 2.6 times the measured."}, "notes": ["BoltzTraP2 interpolated the bands from 496 irreducible k-points. The sums over the Fermi surface are at 300 K, without spin–orbit coupling. The plasma frequency is Drude's, unscreened. All electrons are taken to have one mean free path λ, which isn't calculated. Correlations that make electrons heavier are left out."], "values": {"plasma_frequency_eV": 3.25, "rms_fermi_velocity_1e5_m_per_s": 3.36, "resistivity_times_mean_free_path_1e-16_ohm_m2": 16.7, "lowest_plasma_frequency_eV": 2.89, "highest_plasma_frequency_eV": 3.41, "resistivity_times_mean_free_path_along_best_axis_1e-16_ohm_m2": 16.2, "resistivity_times_mean_free_path_along_worst_axis_1e-16_ohm_m2": 17.9}, "structure": {"cell": {"a": 6.283, "c": 4.02}, "sites": [["Ti", "4j", 0.1965, 0.3759, 0], ["Ga", "1a", 0, 0, 0], ["Al", "1d", 0.5, 0.5, 0.5], ["Al", "4k", 0.1023, 0.6874, 0.5]], "relaxed_in": "r²SCAN", "starting_structure": "a calculated one from the Open Quantum Materials Database"}, "ground_state": {"method": "r²SCAN", "program": "dft", "energy_above_hull_meV_per_atom": 11, "magnetic_order": "none"}, "notes_on_the_results": {"notes": ["The plasma frequency is 3.41 eV in the ab plane and 2.89 along c, with a root mean square of 3.25. On their own k-mesh, these sums have 0.57 states per eV and atom at the Fermi level.", "The resistivity times λ is 16.2 × 10⁻¹⁶ Ω m² in the ab plane and 17.9 along c, with a harmonic mean of 16.7."]}, "run_times": {"this_property": ["r²SCAN single point with band energies (10 atoms, 300 k-points, bands at 72 k-points): 14 s on 4 vCPUs (Intel Xeon).", "r²SCAN single point with band energies, 4 runs (10 atoms, 300 k-points): from 6 s (bands at 188 k-points) to 10 s (bands at 320 k-points) on 16 vCPUs, summing to 32 s.", "BoltzTraP2, band interpolation and Boltzmann transport, 3 runs (10 atoms, 6 bands): from 3 s (72 irreducible k-points) to 4 s (496 irreducible k-points) on 4 vCPUs (Intel Xeon), summing to 10 s.", "Together these used 10 vCPU-minutes."]}}